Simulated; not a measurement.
{"material": "β-Ga₂O₃/β-In₀.₂₅Ga₁.₇₅O₃ on β-Al₀.₅Ga₁.₅O₃(010)", "family": "junctions of β-Ga₂O₃'s alloys", "design": {"substrate": "beta-Al0.5Ga1.5O3", "face": "010", "first": "beta-Ga2O3", "second": "beta-In0.25Ga1.75O3"}, "junction": "β-Ga₂O₃/β-In₀.₂₅Ga₁.₇₅O₃ on β-Al₀.₅Ga₁.₅O₃(010)", "structure": "β-gallia", "substrate": "β-Al₀.₅Ga₁.₅O₃", "face": "(010)", "method": {"program": "dft", "version": "0.2.0 for most permittivities and relaxations of superlattices", "settings": "PAW at 520 eV. Each layer is relaxed in r²SCAN as a strained bulk crystal. Its band edges are those of a dielectric-dependent hybrid, which is PBE0 with its share of exact exchange set once to the inverse of the layer's electronic permittivity in r²SCAN. r²SCAN adds the shifts from a finer k-mesh and from spin–orbit coupling. The potentials at the atoms of an r²SCAN superlattice line up the two layers, whose middles are held while the interfaces relax, and the barriers are the mean of its two interfaces'."}, "check_against_measurements": {"summary": "The barrier for electrons was compared with 10 measured junctions of β-(Al,Ga)₂O₃ on β-Ga₂O₃ (Bhuiyan et al., 2020, 2021 and 2023; Wakabayashi et al., 2018), each a valence offset from photoemission plus measured gaps, with up to 52% Al, which was rounded to eighths. Its mean error was 0.07 eV in a value and 0.12 eV in a change between two junctions, but nine of the ten come from one laboratory and are uncertain by 0.15 to 0.2 eV, and four are on (100), which isn't offered here since its calculated value depends by up to 0.2 eV on where the alloy's cell is cut. The barrier for holes, on which the type of alignment rests, failed its check, and the face's effect, alloys with In or more Al, other substrates and the gaps are unchecked.", "properties": {"barrier for electrons": {"bar": "met", "least_change_taken_as_resolved": "0.2 eV"}}, "failed": {"barrier for holes": "an error in a change of 0.133 eV, against a bar of 0.06 and 0.125 for predicting no change"}}, "warnings": "An alloy is one small ordered cell, the interfaces are undoped, and the atoms don't vibrate. Whether a layer could be grown, or would relax its strain, separate or take another structure, is untested.", "definitions": "The barrier for electrons is the second layer's conduction edge less the first's, and that for holes is the first's valence edge less the second's. Of the four methods, the last is the result, and the only one that the check against measurements speaks of. The substrate only sets the lattice in the plane. Strain is positive under tension, against a lattice that in an alloy is interpolated linearly between calculated ones.", "barriers_from_the_first_layer_into_the_second_eV": {"r²SCAN": {"electrons": -0.236, "holes": 0.011}, "HSE06": {"electrons": -0.249, "holes": 0.007}, "dielectric-dependent hybrid": {"electrons": -0.259, "holes": -0.006}, "that hybrid with spin–orbit coupling": {"electrons": -0.259, "holes": -0.006}}, "calculated_alignment": "between straddling and staggered, as one barrier is under 0.1 eV", "layers": [{"material": "β-Ga₂O₃", "is_an_ordered_model_of_an_alloy": false, "strains_along_the_cell_vectors_in_the_plane_percent": [-0.83, -0.91], "principal_strains_in_the_plane_percent": [-0.95, -0.81], "strain_along_the_growth_percent": 0.55, "mean_bonds_A": {"Ga–O": 1.991, "Ga–O in tetrahedra": 1.839}, "electronic_permittivity_r2scan": 3.76, "share_of_exact_exchange": 0.266, "orbitals_of_the_edges_r2scan": {"valence": {"O 2p": 0.986, "Ga 4p": 0.005, "Ga 3d": 0.007}, "conduction": {"O 2s": 0.322, "O 2p": 0.01, "Ga 4s": 0.659, "Ga 4p": 0.008}}, "gap_eV": {"r²SCAN": 3.127, "HSE06": 4.277, "dielectric-dependent hybrid": 5.158, "that hybrid with spin–orbit coupling": 5.159}, "structure_before_relaxing_A": {"symbols": ["O", "O", "O", "O", "O", "O", "O", "O", "O", "O", "O", "O", "Ga", "Ga", "Ga", "Ga", "Ga", "Ga", "Ga", "Ga"], "cell": [[5.761, 0.0, 0.0], [-2.910677, 11.787965, 0.0], [0.0, 0.0, 3.055214]], "positions": [[0.153448, 1.945014, 0.0], [2.739896, 2.039318, 0.0], [0.036881, 5.846831, 0.0], [2.813442, 5.941134, 0.0], [0.110427, 9.748647, 0.0], [2.696875, 9.842951, 0.0], [4.26878, 0.047152, 1.527607], [1.565766, 3.854665, 1.527607], [4.152213, 3.948968, 1.527607], [-1.30189, 7.838997, 1.527607], [1.284557, 7.933301, 1.527607], [-1.418457, 11.740813, 1.527607], [2.962416, 4.007908, 0.0], [-0.112093, 7.780057, 0.0], [1.343246, 1.886074, 1.527607], [1.507077, 9.901891, 1.527607], [4.318034, 1.060917, 0.0], [-1.467711, 10.727048, 0.0], [-0.012373, 4.833066, 1.527607], [2.862695, 6.954899, 1.527607]]}, "structure_after_relaxing_A": {"symbols": ["O", "O", "O", "O", "O", "O", "O", "O", "O", "O", "O", "O", "Ga", "Ga", "Ga", "Ga", "Ga", "Ga", "Ga", "Ga"], "cell": [[5.761, 0.0, 0.0], [-2.910677, 11.787965, 0.0], [0.0, 0.0, 3.055749]], "positions": [[0.147411, 1.95062, 0.0], [2.735464, 2.037589, 0.0], [0.026306, 5.850513, 0.0], [2.824017, 5.937453, 0.0], [0.114859, 9.750376, 0.0], [2.702912, 9.837346, 0.0], [4.279355, 0.04347, 1.527875], [1.570197, 3.856394, 1.527875], [4.158251, 3.943363, 1.527875], [-1.307928, 7.844602, 1.527875], [1.280125, 7.931571, 1.527875], [-1.429032, 11.744495, 1.527875], [2.96342, 4.01699, 0.0], [-0.113097, 7.770975, -0.0], [1.342241, 1.876993, 1.527875], [1.508082, 9.910972, 1.527875], [4.314181, 1.061853, -0.0], [-1.463858, 10.726112, 0.0], [-0.00852, 4.83213, 1.527875], [2.858842, 6.955836, 1.527875]]}}, {"material": "β-In₀.₂₅Ga₁.₇₅O₃", "is_an_ordered_model_of_an_alloy": true, "strains_along_the_cell_vectors_in_the_plane_percent": [-1.71, -2.36], "principal_strains_in_the_plane_percent": [-2.73, -1.56], "strain_along_the_growth_percent": 1.53, "mean_bonds_A": {"In–O": 2.125, "Ga–O": 1.998, "Ga–O in tetrahedra": 1.836}, "electronic_permittivity_r2scan": 3.79, "share_of_exact_exchange": 0.264, "orbitals_of_the_edges_r2scan": {"valence": {"O 2p": 0.984, "Ga 3d": 0.012}, "conduction": {"O 2s": 0.315, "O 2p": 0.019, "In 5s": 0.102, "Ga 4s": 0.557, "Ga 4p": 0.006}}, "gap_eV": {"r²SCAN": 2.901, "HSE06": 4.035, "dielectric-dependent hybrid": 4.893, "that hybrid with spin–orbit coupling": 4.894}, "structure_before_relaxing_A": {"symbols": ["O", "O", "O", "O", "O", "O", "O", "O", "O", "O", "O", "O", "In", "Ga", "Ga", "Ga", "Ga", "Ga", "Ga", "Ga"], "cell": [[5.761, 0.0, 0.0], [-2.910677, 11.787965, 0.0], [0.0, 0.0, 3.126479]], "positions": [[0.153448, 1.945014, 0.0], [2.739896, 2.039318, 0.0], [0.036881, 5.846831, 0.0], [2.813442, 5.941134, 0.0], [0.110427, 9.748647, 0.0], [2.696875, 9.842951, 0.0], [4.26878, 0.047152, 1.56324], [1.565766, 3.854665, 1.56324], [4.152213, 3.948968, 1.56324], [-1.30189, 7.838997, 1.56324], [1.284557, 7.933301, 1.56324], [-1.418457, 11.740813, 1.56324], [2.962416, 4.007908, 0.0], [-0.112093, 7.780057, 0.0], [1.343246, 1.886074, 1.56324], [1.507077, 9.901891, 1.56324], [4.318034, 1.060917, 0.0], [-1.467711, 10.727048, 0.0], [-0.012373, 4.833066, 1.56324], [2.862695, 6.954899, 1.56324]]}, "structure_after_relaxing_A": {"symbols": ["O", "O", "O", "O", "O", "O", "O", "O", "O", "O", "O", "O", "In", "Ga", "Ga", "Ga", "Ga", "Ga", "Ga", "Ga"], "cell": [[5.761, 0.0, 0.0], [-2.910677, 11.787965, 0.0], [0.0, 0.0, 3.133168]], "positions": [[0.119012, 1.844115, 0.0], [2.668637, 1.886749, 0.0], [0.067771, 5.902773, 0.0], [2.858566, 6.128747, 0.0], [0.121593, 9.775598, 0.0], [2.687907, 9.807754, 0.0], [4.268875, 0.014143, 1.566584], [1.487983, 3.797866, 1.566584], [4.320889, 3.897701, 1.566584], [-1.254841, 7.907499, 1.566584], [1.268369, 7.976121, 1.566584], [-1.471086, 11.669968, 1.566584], [2.970599, 4.026213, 0.0], [-0.096319, 7.82453, 0.0], [1.267121, 1.791192, 1.566584], [1.506241, 9.917993, 1.566584], [4.274555, 0.98148, 0.0], [-1.481165, 10.705176, 0.0], [0.033084, 4.926048, 1.566584], [2.885438, 7.097986, 1.566584]]}}], "superlattice": {"thicknesses_A": {"β-Ga₂O₃": 10.7, "β-In₀.₂₅Ga₁.₇₅O₃": 11.0}, "atoms_held": [2, 5, 9, 12, 16, 19, 22, 25, 29, 32, 36, 39, 44, 47, 50, 53, 58, 61, 64, 67, 71, 74, 78, 81, 85, 88, 93, 96, 100, 103, 107, 110, 113, 116, 121, 124, 127, 130, 135, 138], "structure_before_relaxing_A": {"symbols": ["O", "O", "O", "O", "O", "O", "O", "O", "O", "O", "O", "O", "O", "O", "O", "O", "O", "O", "O", "O", "O", "O", "O", "O", "O", "O", "O", "O", "O", "O", "O", "O", "O", "O", "O", "O", "O", "O", "O", "O", "O", "O", "Ga", "Ga", "Ga", "Ga", "Ga", "Ga", "Ga", "Ga", "Ga", "Ga", "Ga", "Ga", "Ga", "Ga", "Ga", "Ga", "Ga", "Ga", "Ga", "Ga", "Ga", "Ga", "Ga", "Ga", "Ga", "Ga", "Ga", "Ga", "O", "O", "O", "O", "O", "O", "O", "O", "O", "O", "O", "O", "O", "O", "O", "O", "O", "O", "O", "O", "O", "O", "O", "O", "O", "O", "O", "O", "O", "O", "O", "O", "O", "O", "O", "O", "O", "O", "O", "O", "O", "O", "In", "In", "In", "Ga", "Ga", "Ga", "Ga", "Ga", "Ga", "Ga", "Ga", "Ga", "Ga", "Ga", "Ga", "Ga", "Ga", "Ga", "Ga", "Ga", "Ga", "Ga", "Ga", "Ga", "Ga", "Ga", "Ga", "Ga"], "cell": [[5.761, 0.0, 0.0], [-2.910677, 11.787965, 0.0], [0.0, 0.0, 21.66121]], "positions": [[0.147411, 1.95062, -0.0], [0.147411, 1.95062, 3.055749], [0.147411, 1.95062, 6.111498], [0.147411, 1.95062, 9.167247], [2.735464, 2.037589, 3.055749], [2.735464, 2.037589, 6.111498], [2.735464, 2.037589, 9.167247], [0.026306, 5.850513, -0.0], [0.026306, 5.850513, 3.055749], [0.026306, 5.850513, 6.111498], [0.026306, 5.850513, 9.167247], [2.824017, 5.937453, 3.055749], [2.824017, 5.937453, 6.111498], [2.824017, 5.937453, 9.167247], [0.114859, 9.750376, -0.0], [0.114859, 9.750376, 3.055749], [0.114859, 9.750376, 6.111498], [0.114859, 9.750376, 9.167247], [2.702912, 9.837346, 3.055749], [2.702912, 9.837346, 6.111498], [2.702912, 9.837346, 9.167247], [4.279355, 0.04347, 1.527875], [4.279355, 0.04347, 4.583624], [4.279355, 0.04347, 7.639373], [1.570197, 3.856394, 1.527875], [1.570197, 3.856394, 4.583624], [1.570197, 3.856394, 7.639373], [1.570197, 3.856394, 10.695122], [4.158251, 3.943363, 1.527875], [4.158251, 3.943363, 4.583624], [4.158251, 3.943363, 7.639373], [-1.307928, 7.844602, 1.527875], [-1.307928, 7.844602, 4.583624], [-1.307928, 7.844602, 7.639373], [-1.307928, 7.844602, 10.695122], [1.280125, 7.931571, 1.527875], [1.280125, 7.931571, 4.583624], [1.280125, 7.931571, 7.639373], [-1.429032, 11.744495, 1.527875], [-1.429032, 11.744495, 4.583624], [-1.429032, 11.744495, 7.639373], [-1.429032, 11.744495, 10.695122], [2.96342, 4.01699, -0.0], [2.96342, 4.01699, 3.055749], [2.96342, 4.01699, 6.111498], [2.96342, 4.01699, 9.167247], [-0.113097, 7.770975, 3.055749], [-0.113097, 7.770975, 6.111498], [-0.113097, 7.770975, 9.167247], [1.342241, 1.876993, 1.527875], [1.342241, 1.876993, 4.583624], [1.342241, 1.876993, 7.639373], [1.508082, 9.910972, 1.527875], [1.508082, 9.910972, 4.583624], [1.508082, 9.910972, 7.639373], [1.508082, 9.910972, 10.695122], [4.314181, 1.061853, -0.0], [4.314181, 1.061853, 3.055749], [4.314181, 1.061853, 6.111498], [4.314181, 1.061853, 9.167247], [-1.463858, 10.726112, 3.055749], [-1.463858, 10.726112, 6.111498], [-1.463858, 10.726112, 9.167247], [-0.00852, 4.83213, 1.527875], [-0.00852, 4.83213, 4.583624], [-0.00852, 4.83213, 7.639373], [2.858842, 6.955836, 1.527875], [2.858842, 6.955836, 4.583624], [2.858842, 6.955836, 7.639373], [2.858842, 6.955836, 10.695122], [0.119012, 1.844115, 12.261706], [0.119012, 1.844115, 15.394874], [0.119012, 1.844115, 18.528042], [2.668637, 1.886749, 12.261706], [2.668637, 1.886749, 15.394874], [2.668637, 1.886749, 18.528042], [2.668637, 1.886749, 0.0], [0.067771, 5.902773, 12.261706], [0.067771, 5.902773, 15.394874], [0.067771, 5.902773, 18.528042], [2.858566, 6.128747, 12.261706], [2.858566, 6.128747, 15.394874], [2.858566, 6.128747, 18.528042], [2.858566, 6.128747, 0.0], [0.121593, 9.775598, 12.261706], [0.121593, 9.775598, 15.394874], [0.121593, 9.775598, 18.528042], [2.687907, 9.807754, 12.261706], [2.687907, 9.807754, 15.394874], [2.687907, 9.807754, 18.528042], [2.687907, 9.807754, 0.0], [4.268875, 0.014143, 10.695122], [4.268875, 0.014143, 13.82829], [4.268875, 0.014143, 16.961458], [4.268875, 0.014143, 20.094626], [1.487983, 3.797866, 13.82829], [1.487983, 3.797866, 16.961458], [1.487983, 3.797866, 20.094626], [4.320889, 3.897701, 10.695122], [4.320889, 3.897701, 13.82829], [4.320889, 3.897701, 16.961458], [4.320889, 3.897701, 20.094626], [-1.254841, 7.907499, 13.82829], [-1.254841, 7.907499, 16.961458], [-1.254841, 7.907499, 20.094626], [1.268369, 7.976121, 10.695122], [1.268369, 7.976121, 13.82829], [1.268369, 7.976121, 16.961458], [1.268369, 7.976121, 20.094626], [-1.471086, 11.669968, 13.82829], [-1.471086, 11.669968, 16.961458], [-1.471086, 11.669968, 20.094626], [2.970599, 4.026213, 12.261706], [2.970599, 4.026213, 15.394874], [2.970599, 4.026213, 18.528042], [-0.096319, 7.82453, 12.261706], [-0.096319, 7.82453, 15.394874], [-0.096319, 7.82453, 18.528042], [-0.096319, 7.82453, 0.0], [1.267121, 1.791192, 10.695122], [1.267121, 1.791192, 13.82829], [1.267121, 1.791192, 16.961458], [1.267121, 1.791192, 20.094626], [1.506241, 9.917993, 13.82829], [1.506241, 9.917993, 16.961458], [1.506241, 9.917993, 20.094626], [4.274555, 0.98148, 12.261706], [4.274555, 0.98148, 15.394874], [4.274555, 0.98148, 18.528042], [-1.481165, 10.705176, 12.261706], [-1.481165, 10.705176, 15.394874], [-1.481165, 10.705176, 18.528042], [-1.481165, 10.705176, 0.0], [0.033084, 4.926048, 10.695122], [0.033084, 4.926048, 13.82829], [0.033084, 4.926048, 16.961458], [0.033084, 4.926048, 20.094626], [2.885438, 7.097986, 13.82829], [2.885438, 7.097986, 16.961458], [2.885438, 7.097986, 20.094626]]}, "structure_after_relaxing_A": {"symbols": ["O", "O", "O", "O", "O", "O", "O", "O", "O", "O", "O", "O", "O", "O", "O", "O", "O", "O", "O", "O", "O", "O", "O", "O", "O", "O", "O", "O", "O", "O", "O", "O", "O", "O", "O", "O", "O", "O", "O", "O", "O", "O", "Ga", "Ga", "Ga", "Ga", "Ga", "Ga", "Ga", "Ga", "Ga", "Ga", "Ga", "Ga", "Ga", "Ga", "Ga", "Ga", "Ga", "Ga", "Ga", "Ga", "Ga", "Ga", "Ga", "Ga", "Ga", "Ga", "Ga", "Ga", "O", "O", "O", "O", "O", "O", "O", "O", "O", "O", "O", "O", "O", "O", "O", "O", "O", "O", "O", "O", "O", "O", "O", "O", "O", "O", "O", "O", "O", "O", "O", "O", "O", "O", "O", "O", "O", "O", "O", "O", "O", "O", "In", "In", "In", "Ga", "Ga", "Ga", "Ga", "Ga", "Ga", "Ga", "Ga", "Ga", "Ga", "Ga", "Ga", "Ga", "Ga", "Ga", "Ga", "Ga", "Ga", "Ga", "Ga", "Ga", "Ga", "Ga", "Ga", "Ga"], "cell": [[5.761, 0.0, 0.0], [-2.910677, 11.787965, 0.0], [0.0, 0.0, 21.66121]], "positions": [[0.14933, 1.892718, -0.022395], [0.151747, 1.939372, 3.045204], [0.147411, 1.95062, 6.111498], [0.148412, 1.899592, 9.170229], [2.736516, 2.036446, 3.045841], [2.735464, 2.037589, 6.111498], [2.726779, 2.020479, 9.169401], [0.046987, 5.884878, -0.004303], [0.0275, 5.852571, 3.053442], [0.026306, 5.850513, 6.111498], [0.048442, 5.887855, 9.153282], [2.821046, 5.941996, 3.045328], [2.824017, 5.937453, 6.111498], [2.833289, 5.955158, 9.197109], [0.114424, 9.756096, -0.019152], [0.113625, 9.748345, 3.051153], [0.114859, 9.750376, 6.111498], [0.11611, 9.759007, 9.167566], [2.699654, 9.84298, 3.048928], [2.702912, 9.837346, 6.111498], [2.697044, 9.824253, 9.181872], [4.274853, 0.038328, 1.512568], [4.279355, 0.04347, 4.583624], [4.277374, 0.040342, 7.639343], [1.563308, 3.854279, 1.515832], [1.570197, 3.856394, 4.583624], [1.566602, 3.855274, 7.638214], [1.533039, 3.826827, 10.62109], [4.156198, 3.958671, 1.537072], [4.158251, 3.943363, 4.583624], [4.161133, 3.95098, 7.620961], [-1.309534, 7.844733, 1.514347], [-1.307928, 7.844602, 4.583624], [-1.310963, 7.849099, 7.639618], [-1.283898, 7.874518, 10.712571], [1.282337, 7.936963, 1.515984], [1.280125, 7.931571, 4.583624], [1.282525, 7.936072, 7.637916], [-1.429268, 11.728941, 1.509894], [-1.429032, 11.744495, 4.583624], [-1.431111, 11.731659, 7.645333], [-1.449787, 11.70546, 10.723196], [2.956878, 4.012405, 0.022429], [2.962689, 4.017088, 3.059583], [2.96342, 4.01699, 6.111498], [2.956536, 4.012158, 9.127114], [-0.115429, 7.77387, 3.049593], [-0.113097, 7.770975, 6.111498], [-0.110432, 7.796621, 9.165664], [1.339368, 1.861899, 1.508268], [1.342241, 1.876993, 4.583624], [1.338921, 1.861379, 7.645637], [1.51082, 9.910855, 1.512175], [1.508082, 9.910972, 4.583624], [1.510023, 9.912729, 7.641803], [1.505714, 9.913292, 10.721873], [4.298956, 1.042642, -0.030362], [4.314424, 1.054179, 3.04549], [4.314181, 1.061853, 6.111498], [4.300258, 1.046597, 9.178595], [-1.463812, 10.727028, 3.049477], [-1.463858, 10.726112, 6.111498], [-1.472143, 10.716706, 9.178309], [-0.009816, 4.846381, 1.516358], [-0.00852, 4.83213, 4.583624], [-0.008222, 4.842015, 7.642308], [2.857362, 6.952001, 1.505614], [2.858842, 6.955836, 4.583624], [2.858069, 6.954466, 7.647477], [2.869142, 7.024806, 10.704859], [0.120356, 1.890952, 12.263562], [0.119012, 1.844115, 15.394874], [0.118785, 1.881449, 18.535019], [2.679433, 1.899362, 12.269062], [2.668637, 1.886749, 15.394874], [2.678028, 1.895847, 18.525231], [2.727901, 2.022228, -0.021688], [0.037604, 5.862002, 12.246832], [0.067771, 5.902773, 15.394874], [0.037579, 5.863682, 18.552459], [2.8396, 6.110041, 12.293515], [2.858566, 6.128747, 15.394874], [2.839814, 6.107688, 18.50482], [2.830045, 5.955073, -0.048421], [0.118432, 9.764224, 12.260579], [0.121593, 9.775598, 15.394874], [0.117696, 9.7625, 18.539506], [2.690928, 9.819948, 12.275655], [2.687907, 9.807754, 15.394874], [2.687194, 9.823718, 18.524685], [2.695783, 9.826869, -0.032759], [4.274031, 0.027281, 10.7115], [4.271198, 0.014863, 13.829258], [4.268875, 0.014143, 16.961458], [4.27049, 0.025602, 20.093745], [1.499209, 3.800663, 13.817729], [1.487983, 3.797866, 16.961458], [1.531545, 3.824658, 20.176938], [4.237975, 3.918936, 10.555469], [4.316931, 3.890826, 13.815647], [4.320889, 3.897701, 16.961458], [4.231096, 3.926217, 20.242468], [-1.253915, 7.90331, 13.828312], [-1.254841, 7.907499, 16.961458], [-1.283591, 7.86944, 20.091034], [1.271844, 7.952774, 10.711784], [1.263989, 7.971832, 13.827249], [1.268369, 7.976121, 16.961458], [1.273495, 7.951786, 20.091477], [-1.468946, 11.681567, 13.833587], [-1.471086, 11.669968, 16.961458], [-1.449711, 11.703988, 20.082553], [2.988045, 4.027953, 12.223519], [2.970599, 4.026213, 15.394874], [2.986459, 4.022254, 18.564041], [-0.103271, 7.797859, 12.25972], [-0.096319, 7.82453, 15.394874], [-0.104144, 7.799698, 18.538585], [-0.11202, 7.794062, -0.017257], [1.306244, 1.832495, 10.716244], [1.273647, 1.80645, 13.834156], [1.267121, 1.791192, 16.961458], [1.303195, 1.832129, 20.088932], [1.503659, 9.914425, 13.829931], [1.506241, 9.917993, 16.961458], [1.50628, 9.910418, 20.084618], [4.290566, 0.992969, 12.273124], [4.274555, 0.98148, 15.394874], [4.287667, 0.984147, 18.526274], [-1.474664, 10.711686, 12.272777], [-1.481165, 10.705176, 15.394874], [-1.475555, 10.709335, 18.530759], [-1.472161, 10.719012, -0.027934], [0.013159, 4.875504, 10.677521], [0.035364, 4.914528, 13.830782], [0.033084, 4.926048, 16.961458], [0.011751, 4.876404, 20.126946], [2.88401, 7.09896, 13.837475], [2.885438, 7.097986, 16.961458], [2.869259, 7.017623, 20.099268]]}}, "run_times": ["r²SCAN relaxation of a strained layer in the DFT code, 2 runs (20 atoms): 33 to 35 s each on 16 vCPUs (AMD EPYC, Intel Xeon).", "r²SCAN bands and permittivity of a strained layer in the DFT code, 2 runs (20 atoms): 91 to 166 s each on 16 vCPUs (AMD EPYC).", "r²SCAN, HSE06, dielectric-dependent hybrid and spin–orbit levels of a strained layer in the DFT code, 2 runs (20 atoms): 64 to 94 s each on 16 vCPUs (AMD EPYC).", "r²SCAN relaxation of the superlattice (140 atoms): 126 s on 16 vCPUs (AMD EPYC)."]}